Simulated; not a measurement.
{"formula": "CuAlP2Se6", "space_group": "R3", "property": "point defect", "of": {"defect": "Cl on Se's site", "site": ["Se", "9b", 0.0105, 0.3477, 0.1454]}, "method": {"name": "HSE06 supercell at one k-point, with the atoms held where r²SCAN+rVV10 left them after a search in PBEsol, and corrected for its size", "program": "VASP 6.6.1, with our DFT code for the band gap and the permittivities, and pydefect 0.10.1 for the correction", "known_error": "Twenty donors' levels were 0.13 eV from measured ones on average, but the eight deeper than 0.1 eV were 0.3 off and the worst 1.2."}, "notes": ["Charges from +1 to −1 were calculated, in a supercell of 50 atoms whose images lie 9.9 Å apart. There, at one mean-value k-point, away from Γ, VASP relaxed twelve defect structures with PBEsol, and then, with r²SCAN+rVV10, the best at each charge that the defect held. A relaxation stops, often at its first step in the second functional, once it is predicted to gain under 4 meV more in the first or 8 meV in the second, and that gain is counted. One that runs out of steps may have up to 50 meV left. The size correction (after Kumagai and Oba) uses a static permittivity of 5.6 to 12.8 by axis. Of two sites it is on the one that is lowest at a charge of +1, by 0.06 eV in PBEsol. Its other charges were started only there, and on another site its levels may differ.", "Only the nearest neighbours are listed, so longer bonds may be left out.", "The remaining notes are on the crystal's structure and ground state.", "r²SCAN+rVV10 puts Cu's and Ag's filled d levels too high, so such a compound's gap is typically 0.6 to 1.1 eV too narrow, and can close."], "caution": "Some of these results are doubtful; see the notes after them.", "structure": {"cell": {"a": 6.299, "c": 20.07}, "sites": [["Cu", "3a", 0, 0, 0], ["Al", "3a", 0, 0, 0.4033], ["P", "3a", 0, 0, 0.6747], ["P", "3a", 0, 0, 0.7848], ["Se", "9b", 0.0105, 0.3477, 0.1454], ["Se", "9b", 0.0252, 0.6497, 0.9774]], "relaxed_in": "r²SCAN+rVV10", "starting_structure": "a calculated one from the Materials Project"}, "values": {"host_band_gap_eV": 2.26, "stable_charges": [1, -1], "further_charges_may_be_stable": true, "transition_levels": [{"charges": "+1/-1", "above_valence_band_eV": 0.97, "below_conduction_band_eV": 1.29}]}, "ground_state": {"method": "r²SCAN+rVV10", "program": "our DFT code", "energy_above_hull_meV_per_atom": 0, "magnetic_order": "none"}, "notes_on_the_results": {"notes": ["VASP then ran HSE06 on three of the defect's structures and on the perfect cell, with the atoms held. Those are the states that were stable in r²SCAN or might become so, and the hybrid hasn't tested any other charge. The valence-band top is the perfect cell's highest level, moved by r²SCAN's step from its k-point to the true top, and the gap of 2.3 eV is HSE06's by our DFT code.", "As the Fermi level rises through the gap, the defect's charge goes from +1 to −1. (+1/−1) lies 0.97 eV above the valence-band top and 1.29 eV below the conduction-band bottom. It takes more than one electron at once, but there the charge 0 lies 0.03 eV higher, so near that a negative U isn't shown.", "Counting from the valence-band top, the study from r²SCAN+rVV10's energies, in the same gap, has (+1/0) at 0.81 eV; (0/−1) at 1.06 eV. Not all of that study's levels are settled.", "At a charge of +1, it has 1 P at 2.11 Å, where Se had 1 P at 2.19 Å and 1 Al at 2.53 Å (of which 1 Al is now 2.86 Å away). At a charge of −1, it has 1 Al at 2.18 Å, where Se had 1 P at 2.19 Å and 1 Al at 2.53 Å (of which 1 P is now 2.98 Å away), and lies 0.6 Å off the site, and one Se atom has moved 0.8 Å away from the defect's site.", "At a charge of 0 at least one starting structure didn't settle, or rearranged the whole cell, and is left out.", "The remaining notes are on the crystal's structure and ground state.", "The crystal's relaxation moved far from the starting structure."]}, "run_times": {"this_property": ["Our DFT code, r²SCAN single point, 2 runs (10 atoms): 11 s (50 k-points) and 23 s (196 k-points) on 4 vCPUs (AMD EPYC).", "Our DFT code, r²SCAN single point with band energies, 4 runs (10 atoms): from 14 s (50 k-points, bands at 25 k-points) to 20 s (50 k-points, bands at 64 k-points) on 4 vCPUs (AMD EPYC), summing to 66 s.", "Our DFT code, HSE06 single point with band energies (10 atoms, 50 k-points, bands at 3 k-points): 74 s on 16 vCPUs (Intel Xeon).", "Our DFT code, r²SCAN DFPT Γ-point phonons, permittivity and Born charges with their ground state (10 atoms, 81 k-points, further k-points of its own for the field's response): 62 s on 16 vCPUs (AMD EPYC).", "pydefect, finite-size charge corrections, 13 runs: 2 to 4 s each on 4 vCPUs, summing to 38 s.", "Its runs, timed or not, include those on the perfect crystal, and the semilocal search for the defect's structures."]}}